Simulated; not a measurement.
{"formula": "CaMg30SnO32", "space_group": "P4/mmm", "property": "relaxed structure and formation energy", "method": {"name": "r²SCAN", "program": "dft", "known_error": "On oxides and halides in our tests, it missed measured formation enthalpies by 0.07 eV per atom and volumes by 1% on average. Its competing phases and elements may have used any of our builds. Put on one zero, their energies agreed within 0.13 meV per atom in nine of ten, but about one magnetic run in fifty ended in another state."}, "notes": ["A learned potential took the relaxation's first steps, and DFT finished it. No distortion of lower symmetry was looked for, except any that an order of spins or orbitals brings, so the crystal may be unstable against one.", "The values with spin–orbit coupling rest on a further run, with no atom moved. All the others leave it out.", "The hull is built from a list of measured and predicted phases of these elements, in the same method. Most of those were relaxed by a learned potential and then loosely by DFT, which in a few left the potential's cell as it was.", "A label such as Mg1 counts that element's sites, in the structure's order.", "The formation energy is relative to fcc Ca, hcp Mg, grey Sn and O₂ molecules.", "The relaxed crystal is itself among the listed phases, one from the Materials Project.", "The gap in r²SCAN is typically 20 to 30% too narrow, by our tests."], "caution": "Some of these results are doubtful; see the notes after them.", "structure": {"cell": {"a": 8.539, "c": 8.537}, "sites": [["Ca", "1a", 0, 0, 0], ["Mg", "1b", 0, 0, 0.5], ["Mg", "1d", 0.5, 0.5, 0.5], ["Mg", "2e", 0, 0.5, 0.5], ["Mg", "2f", 0, 0.5, 0], ["Mg", "4j", 0.2488, 0.2488, 0], ["Mg", "4k", 0.2498, 0.2498, 0.5], ["Mg", "8s", 0.2527, 0, 0.2536], ["Mg", "8t", 0.2459, 0.5, 0.2548], ["Sn", "1c", 0.5, 0.5, 0], ["O", "2g", 0, 0, 0.2628], ["O", "2h", 0.5, 0.5, 0.2709], ["O", "4i", 0, 0.5, 0.2557], ["O", "4l", 0.26, 0, 0], ["O", "4m", 0.2511, 0, 0.5], ["O", "4n", 0.2309, 0.5, 0], ["O", "4o", 0.2471, 0.5, 0.5], ["O", "8r", 0.2502, 0.2502, 0.2499]], "relaxed_in": "r²SCAN", "before_relaxation": {"source": "a calculated one from the Materials Project", "space_group": "P4/mmm", "cell": {"a": 8.638, "c": 8.633}, "sites": [["Ca", "1a", 0, 0, 0], ["Mg", "1b", 0, 0, 0.5], ["Mg", "1d", 0.5, 0.5, 0.5], ["Mg", "2e", 0, 0.5, 0.5], ["Mg", "2f", 0, 0.5, 0], ["Mg", "4j", 0.2486, 0.2486, 0], ["Mg", "4k", 0.2499, 0.2499, 0.5], ["Mg", "8s", 0.2527, 0, 0.2533], ["Mg", "8t", 0.2458, 0.5, 0.2546], ["Sn", "1c", 0.5, 0.5, 0], ["O", "2g", 0, 0, 0.2627], ["O", "2h", 0.5, 0.5, 0.2705], ["O", "4i", 0, 0.5, 0.2556], ["O", "4l", 0.2598, 0, 0], ["O", "4m", 0.2512, 0, 0.5], ["O", "4n", 0.2312, 0.5, 0], ["O", "4o", 0.2471, 0.5, 0.5], ["O", "8r", 0.2503, 0.2503, 0.2497]]}}, "values": {"formation_energy_eV_per_atom": -2.853, "energy_above_hull_meV_per_atom": 83, "cohesive_energy_eV_per_atom": 5.16, "band_gap_eV": 2.44, "density_g_per_cm3": 3.73, "volume_Å3_per_atom": 9.73, "magnetic_order": "none", "formation_energy_with_spin_orbit_eV_per_atom": -2.853, "band_gap_with_spin_orbit_eV": 2.44, "dimensions_of_bonding": 3, "is_polar": false, "nearest_neighbours_Å": {"Mg–O": 1.96, "Ca–O": 2.22, "Sn–O": 2.3}, "neighbours": {"Ca": "6 O (4 at 2.22 and 2 at 2.24 Å) [CaO₆ octahedron]", "Mg1, Mg2 and Mg3": "6 O at 1.96 to 2.16 Å [MgO₆ octahedron, uneven bonds]", "Mg4": "6 O (2 at 1.97, 2 at 2.05 and 2 at 2.18 Å) [MgO₆ octahedron, uneven bonds]", "Mg5, Mg6, Mg7 and Mg8": "6 O at 2.09 to 2.18 Å [MgO₆ octahedron, angles 83 to 98°]", "Sn": "6 O (4 at 2.30 and 2 at 2.31 Å) [SnO₆ octahedron]", "O1 and O4": "5 Mg at 2.03 to 2.17 Å and 1 Ca at 2.22 to 2.24 Å", "O2 and O6": "5 Mg at 1.96 to 2.18 Å and 1 Sn at 2.30 to 2.31 Å", "O3, O5, O7 and O8": "6 Mg at 2.09 to 2.18 Å"}, "shortest_distances_of_other_pairs_Å": {"Mg–Mg": 2.96, "Ca–Mg": 3.0, "Mg–Sn": 3.03}, "lowest_mixture_of_other_formulas": [{"formula": "MgO", "space_group": "Fm-3m", "share_of_atoms": 0.938, "formation_energy_eV_per_atom": -2.973, "structure_is_from": "the Materials Project"}, {"formula": "Ca2SnO4", "space_group": "Pbam", "share_of_atoms": 0.055, "formation_energy_eV_per_atom": -2.732, "structure_is_from": "the Materials Project"}, {"formula": "Sn", "share_of_atoms": 0.008}], "energy_above_that_mixture_meV_per_atom": 83}, "notes_on_the_results": {"notes": ["Through its 6 O, Ca shares edges with 12 Mg, and corners with 6 Mg. Through its 6 O, each Mg shares edges with 0 to 1 Ca, 10 to 12 Mg and 0 to 1 Sn, and corners with 0 to 2 Ca, 2 to 6 Mg (Mg–O–Mg 172 to 180°) and 0 to 2 Sn. Through its 6 O, Sn shares edges with 12 Mg, and corners with 6 Mg.", "Learned potentials relaxed some other structures of this formula and put them higher, and DFT didn't calculate them, so one may still be lower.", "No moments survive from a start with parallel spins.", "Whether the band gap is direct is left open, since the calculated cell is nearly 32 copies of a smaller one, whose bands it folds together."]}, "run_times": {"relaxation_and_ground_state": ["The learned potential PET-MAD, first guess at the structure, which DFT may not use (64 atoms): 10 s on 4 vCPUs (AMD EPYC).", "r²SCAN single point, 2 runs (64 atoms): 10 s (54 k-points) and 13 s (3×3×3 k-mesh, spin-polarised) on 16 vCPUs.", "r²SCAN single point (64 atoms, 3×3×3 k-mesh): 30 s on 4 vCPUs (Intel Xeon).", "r²SCAN relaxation (64 atoms, 3×3×3 k-mesh, 4 steps): 24 s on 16 vCPUs (Intel Xeon).", "r²SCAN single point with band energies, 2 runs (64 atoms, 3×3×3 k-mesh): 33 s (bands at 31 k-points) and 37 s (bands at 53 k-points) on 16 vCPUs (Intel Xeon).", "r²SCAN+SOC single point with band energies (64 atoms, 3×3×3 k-mesh, bands at 11 k-points): 1.8 min on 16 vCPUs (Intel Xeon).", "Together these used 63 vCPU-minutes."]}}